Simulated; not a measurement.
{"material": "amorphous As₃₀Sb₁₅Ga₅Se₅₀", "nominal_atomic_percent": {"As": 30.0, "Ga": 5.0, "Sb": 15.0, "Se": 50.0}, "how_its_cells_were_made": "A learned potential (a NEP) cooled 6 melts of about 100 atoms (starting temperature 1200 K) at 0.7 K/ps, under 0.3 GPa, and another, PET-MAD, annealed them. VASP, in r²SCAN+rVV10 without spin, then relaxed each glass's atoms and volume at 0 K. The melts were cooled under a load, which was chosen to bring six trial glasses near their measured densities. So fast a quench leaves more disorder than a real glass has, and the composition may really crystallise or unmix.", "cell": "Number 5 of 6. One cell's values scatter about the glass's.", "atoms_in_the_cell": {"As": 30, "Ga": 5, "Sb": 15, "Se": 50}, "structure": {"method": "A learned potential's quench, last relaxed in r²SCAN+rVV10 by our DFT code.", "cubic_cell_side_angstrom": 14.288, "positions_angstrom": {"As": [[11.99, 3.45, 2.21], [7.25, 5.81, 13.24], [4.53, 9.95, 7.96], [1.62, 6.16, 12.27], [4.47, 9.37, 5.53], [5.13, 7.02, 13.18], [9.59, 4.67, 10.92], [4.11, 3.75, 13.46], [4.58, 0.29, 10.19], [6.37, 10.21, 12.46], [1.5, 7.95, 10.52], [12.28, 10.47, 2.63], [10.25, 1.82, 13.28], [4.0, 5.7, 0.67], [7.05, 12.67, 12.22], [9.47, 4.37, 6.55], [11.53, 0.12, 0.23], [7.47, 12.63, 9.81], [12.4, 6.34, 0.48], [0.22, 14.27, 10.78], [0.04, 4.88, 7.28], [7.75, 6.3, 10.83], [11.65, 3.34, 6.06], [5.16, 13.22, 8.15], [6.69, 0.74, 7.37], [3.94, 5.48, 11.64], [5.37, 1.4, 2.53], [6.51, 3.42, 13.21], [10.62, 2.3, 4.04], [13.3, 10.68, 10.04]], "Ga": [[7.56, 11.49, 5.75], [13.47, 0.78, 7.03], [2.79, 1.89, 7.49], [1.22, 2.88, 4.22], [1.79, 12.51, 8.07]], "Sb": [[9.33, 8.18, 0.37], [0.64, 12.83, 4.04], [8.69, 12.19, 1.16], [1.75, 10.34, 13.65], [1.26, 7.59, 2.33], [3.09, 1.41, 1.09], [10.88, 7.44, 8.21], [9.79, 11.89, 8.62], [11.01, 11.97, 4.47], [4.62, 11.88, 1.56], [7.02, 3.26, 1.53], [6.84, 6.91, 7.52], [12.81, 8.14, 4.96], [13.92, 3.17, 12.93], [3.63, 5.43, 5.66]], "Se": [[0.59, 4.51, 10.87], [3.11, 9.09, 1.3], [10.85, 6.7, 2.23], [8.42, 9.09, 12.11], [1.13, 1.01, 12.75], [13.43, 7.5, 7.47], [8.69, 3.74, 4.32], [13.75, 12.82, 7.68], [5.64, 5.31, 2.36], [8.87, 10.67, 3.87], [5.8, 4.64, 6.85], [11.95, 2.13, 11.58], [4.68, 7.69, 8.77], [0.87, 9.14, 4.39], [7.68, 0.74, 9.62], [3.44, 12.34, 13.59], [4.13, 2.45, 9.36], [3.42, 2.79, 5.28], [8.2, 10.09, 7.61], [2.12, 10.17, 7.74], [13.65, 12.3, 11.88], [1.69, 3.42, 1.95], [6.4, 10.09, 0.57], [9.94, 6.65, 5.89], [6.16, 14.03, 0.92], [7.54, 4.05, 9.85], [11.23, 5.05, 9.19], [3.04, 9.43, 11.59], [13.9, 1.05, 4.6], [9.31, 12.72, 12.9], [0.56, 2.35, 8.17], [11.91, 10.22, 6.23], [5.3, 11.54, 4.93], [8.25, 13.8, 6.02], [10.11, 14.19, 2.14], [2.27, 5.56, 7.89], [10.92, 10.32, 10.38], [10.4, 3.76, 0.41], [10.87, 10.57, 0.65], [3.22, 13.91, 6.69], [11.03, 7.26, 12.98], [13.79, 8.37, 0.59], [13.65, 8.68, 11.37], [2.43, 13.18, 10.35], [0.3, 5.02, 4.87], [13.83, 12.15, 1.8], [2.79, 13.91, 3.12], [13.14, 1.56, 1.24], [6.43, 8.04, 5.19], [11.21, 1.41, 7.41]]}}, "density": {"method": "The volume that VASP's r²SCAN+rVV10 gave after the learned potential's quench.", "known_error": "It was about 4% under the measured density in 32 chalcogenide glasses and films.", "g_per_cm3": 4.77}, "thermal_conductivity": {"method": "Calculated by the harmonic theory of Allen and Feldman, in r²SCAN+rVV10 without spin, by our plane-wave PAW DFT code. That relaxed the cell's atoms again at its volume, to 0.003 eV/Å, and found its force constants by perturbation theory, at 420 eV and Γ. They were interpolated to 4×4×4 wavevectors, with the long-ranged forces of the Born charges. A mode's diffusivity sums its couplings to the others by the heat flux, and we gave that sum's delta function a Gaussian's standard deviation of 0.38 meV, which is four spacings of the lower half of the modes. The modes have Bose–Einstein statistics, and the structure is frozen at every temperature. Anharmonicity, the long free paths of sound waves, any electrons' heat and a film's interfaces are left out.", "known_error": "It usually reads low, and it failed its check on changes. For about 35 chalcogenide glasses and films at room temperature, it gave a median of about 0.75 of the measured value, and 0.6 to 1.15 for eight in ten. Most bulk selenides read about 0.7, as did Ge₂Sb₂Te₅, the best-measured film, while one laboratory's films and two Te-rich glasses mostly read high. It followed the changes among bulk Ge–Ga–Se glasses, but among like tellurides it did worse than assuming none. Other temperatures are unchecked, and many such glasses soften or crystallise below 600 K.", "at_300_k_w_per_m_k": 0.149, "along_x_y_and_z_at_300_k_w_per_m_k": [0.16, 0.159, 0.128], "by_temperature_w_per_m_k": {"100 K": 0.135, "150 K": 0.143, "200 K": 0.146, "250 K": 0.148, "300 K": 0.149, "400 K": 0.15, "500 K": 0.151, "600 K": 0.151}}, "dielectric_response": {"method": "Perturbation theory in r²SCAN+rVV10 by our DFT code, on one shifted k-point, with the ions' part from the harmonic modes at Γ. One soft mode can dominate that part in a cell.", "known_error": "These weren't checked against measurements, and defect levels in a quenched cell's gap can inflate them. In 99 chalcogenide cells the electronic constant was a median 6% above that of a method in VASP, and the static one 9%.", "electronic_dielectric_constant": 9.29, "static_dielectric_constant": 16.5, "mean_born_charges_e": {"As": 0.96, "Ga": 2.42, "Sb": 2.79, "Se": -1.65}}, "run_times": ["r²SCAN+rVV10 relaxation, perturbation theory with a field and Allen–Feldman sums in our DFT code (100 atoms): 3,336 s on 16 vCPUs (AMD EPYC)."]}